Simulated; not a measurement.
{"formula": "Y2ZnS4", "space_group": "Fd-3m", "property": "effective masses", "method": {"name": "r²SCAN without spin–orbit coupling or phonons, as the bare bands' conductivity masses, averaged over each edge's carriers at 300 K", "program": "The DFT code and BoltzTraP2 26.3.1", "known_error": "In our tests against HSE06 with spin–orbit coupling, r²SCAN's mean masses were 8% off for the electrons of 12 semiconductors and 13% off for the holes of nine, which were mostly too light."}, "notes": ["The distance to the next band is the least at one k-point, among the states within 0.1 eV of the edge.", "Spin–orbit coupling splits a degenerate valence top, and in our tests on nine cubic crystals made the holes' density-of-states mass 1.8 times lighter.", "The remaining notes are on the crystal's structure and ground state.", "A real form can lie above another if it is made at high pressure or temperature. DFT can also misrank two forms, as r²SCAN puts rutile above anatase, and hcp Co above bcc."], "caution": "The crystal's structure or ground state is in some doubt; see the notes after the results.", "values": {"electron_mass_mₑ": 0.28, "electron_density_of_states_mass_mₑ": 0.27, "effective_density_of_conduction_states_at_300_K_per_cm3": 3.5e+18, "conduction_bottom_at": "Γ", "distance_to_the_next_conduction_band_eV": 1.35, "hole_mass_mₑ": 1.0, "hole_density_of_states_mass_mₑ": 2.3, "effective_density_of_valence_states_at_300_K_per_cm3": 8.9e+19, "valence_top_at": "Γ", "distance_to_the_next_valence_band_eV": 0.0}, "structure": {"origin_choice": 2, "cell": {"a": 10.974}, "sites": [["Y", "16c", 0, 0, 0], ["Zn", "8b", 0.375, 0.375, 0.375], ["S", "32e", 0.2489, 0.2489, 0.2489]], "relaxed_in": "r²SCAN", "starting_structure": "a calculated one from the Materials Project"}, "ground_state": {"method": "r²SCAN", "program": "dft", "energy_above_hull_meV_per_atom": 59, "magnetic_order": "none"}, "notes_on_the_results": {"notes": ["Three bands meet at the valence top.", "The remaining notes are on the crystal's structure and ground state.", "Another structure of this formula, one from the Materials Project in space group Pnma, lies 42 meV per atom below the crystal.", "At its size, the gap in r²SCAN is typically 20 to 40% too narrow, by our tests, and can be under half the real one."]}, "run_times": {"this_property": ["r²SCAN single point with band energies, 2 runs (14 atoms, 3×3×3 k-mesh): 8 s (bands at 16 k-points) and 12 s (bands at 35 k-points) on 4 vCPUs (AMD EPYC).", "r²SCAN single point with band energies, 4 runs (14 atoms, 3×3×3 k-mesh): from 7 s (bands at 59 k-points) to 15 s (bands at 320 k-points) on 16 vCPUs (AMD EPYC), summing to 40 s.", "BoltzTraP2, band interpolation and Boltzmann transport (14 atoms, 4 bands, 168 irreducible k-points): 7 s on 4 vCPUs (AMD EPYC).", "Together these used 12 vCPU-minutes."]}}